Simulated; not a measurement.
{"material": "amorphous AlNdO₃ on GaN", "family": "amorphous insulators on GaN and silicon carbide", "design": {"channel": "GaN", "host": "Al", "guest": "Nd", "share": 0.5, "nitrogen": 0}, "what": "one cell of amorphous AlNdO₃", "formula": "Al21Nd21O63", "method": "Quenched from the melt with the learned potential PET-MAD, which also gave the vibrations, and relaxed with its cell in r²SCAN (our DFT code). The gap with vibrations is from one snapshot, so its difference from the gap at rest is noisy. A gap is at Γ. It passes over one filled level for every 20 anions, and up to as many empty ones that are spread over fewer than ten atoms. The optical permittivity is from r²SCAN in VASP.", "check_against_measurements": {"summary": "Barriers for holes were compared with 18 photoemission values from three groups, mostly of simple oxides on GaN. A change of insulator within one group's values was 0.63 eV off, against 1.03 eV for predicting no change, but among the metal oxides alone it was hardly better than predicting no change. Barriers for electrons failed the same check (1.6 eV off, no better than no change), and oxynitrides, the interface's own dipole and the other properties are unchecked.", "properties": {"barrier for holes": {"bar": "missed, with an error in a change of 0.63 eV, where 0.5 was allowed and predicting no change gives 1.03", "least_change_taken_as_resolved": "0.65 eV"}}, "failed": {"barrier for electrons": "an error in a change of 1.63 eV, against a bar of 0.50 and 1.60 for predicting no change"}}, "known_limit": "Against 12 measured cases on GaN and SiC, ten of this method's conduction edges were within about 0.8 eV, as often high as low. MgO's was about 3 eV too low, and that of an oxide of Al and Ti 1.5 eV too high. So a change in the barrier for electrons between insulators was no better than predicting none. Where our DFT code holds a lanthanide's 4f shell in the core, it uses pslibrary's PAW files with an added f projector. That projector was set by agreement with VASP, so a repeat in VASP isn't wholly independent.", "caveats": ["The learned potential treated Nd as La. DFT has Nd with its 4f shell in the core, so the edges leave out any 4f levels.", "By our own rule, a cell is partly crystallised if its cations' strongest Bragg peak is over half a perfect crystal's. Glassy ones have 0.15 to 0.4 of it, and some lie between.", "The hybrid's gaps of these glasses can miss those of real films by about 2 eV either way. Silica's is 9.9 eV against a measured 8.9 (Afanas'ev and Stesmans, 2000), and MgO's barriers on GaN are 2.3 eV for holes and 0.1 for electrons, against a measured 1.2 and 2.8 (Supardan and colleagues, 2019)."], "quench_ps": 13.8, "partly_crystallised": false, "density_g_cm3": 5.202, "optical_permittivity_zz": 3.441, "gap_ev": {"r2scan": 4.152, "hse06": 5.154, "dielectric_dependent_pbe0": 6.264, "dielectric_dependent_pbe0_with_vibrations": 6.143}, "cations": {"Al": {"anions_around": 4.19, "median_bond_angstrom": 1.766}, "Nd": {"anions_around": 6.905, "median_bond_angstrom": 2.444}}, "largest_force_left_ev_angstrom": 0.03, "structure_from_learned_potential": {"lattice_angstrom": [[11.569, 0.0, 0.0], [0.0, 11.569, 0.0], [0.0, 0.0, 11.569]], "sites_fractional": [["O", 0.5662, 0.3476, 0.0705], ["Nd", 0.2866, 0.1173, 0.3587], ["O", 0.5119, 0.9875, 0.037], ["O", 0.0653, 0.8617, 0.6223], ["O", 0.6866, 0.2251, 0.9179], ["O", 0.9117, 0.9662, 0.2097], ["Al", 0.0757, 0.7176, 0.6726], ["Al", 0.1356, 0.4002, 0.3969], ["Nd", 0.5956, 0.2658, 0.396], ["Al", 0.3859, 0.8355, 0.4337], ["Al", 0.827, 0.8584, 0.8421], ["Al", 0.7954, 0.9037, 0.5582], ["Al", 0.8604, 0.4437, 0.3527], ["O", 0.6735, 0.9971, 0.5097], ["O", 0.2698, 0.2551, 0.0565], ["O", 0.8674, 0.9705, 0.4377], ["Al", 0.1685, 0.3381, 0.6782], ["O", 0.882, 0.7399, 0.9383], ["O", 0.4062, 0.6474, 0.6796], ["Nd", 0.4988, 0.8014, 0.192], ["O", 0.2411, 0.9714, 0.8308], ["O", 0.4907, 0.8263, 0.8542], ["Nd", 0.1056, 0.7813, 0.9658], ["Al", 0.3392, 0.6181, 0.0419], ["O", 0.1179, 0.151, 0.2328], ["O", 0.7236, 0.957, 0.9106], ["O", 0.7188, 0.7549, 0.7838], ["O", 0.0469, 0.5712, 0.9452], ["O", 0.9915, 0.3685, 0.3371], ["Nd", 0.9186, 0.1789, 0.2525], ["Nd", 0.8769, 0.3279, 0.9151], ["Al", 0.9556, 0.897, 0.3352], ["O", 0.6686, 0.5691, 0.6526], ["Nd", 0.3527, 0.8498, 0.7142], ["O", 0.1908, 0.0449, 0.5347], ["O", 0.2593, 0.8018, 0.5076], ["O", 0.4436, 0.2304, 0.8828], ["O", 0.5254, 0.4416, 0.3266], ["Al", 0.7757, 0.6795, 0.6674], ["O", 0.6671, 0.9001, 0.257], ["Nd", 0.0902, 0.0534, 0.7291], ["O", 0.4578, 0.1387, 0.4951], ["Nd", 0.336, 0.0833, 0.9608], ["Nd", 0.95, 0.4702, 0.6382], ["O", 0.8328, 0.509, 0.0361], ["Nd", 0.6641, 0.5092, 0.1714], ["O", 0.5759, 0.4175, 0.8114], ["Al", 0.7268, 0.9899, 0.3599], ["O", 0.7224, 0.1265, 0.3009], ["O", 0.6367, 0.772, 0.0407], ["Al", 0.7969, 0.6623, 0.394], ["O", 0.473, 0.8842, 0.5451], ["O", 0.2836, 0.429, 0.7244], ["Nd", 0.1965, 0.4148, 0.9273], ["O", 0.8332, 0.9384, 0.6986], ["O", 0.4788, 0.5914, 0.0944], ["O", 0.4138, 0.7041, 0.3614], ["O", 0.0412, 0.3291, 0.0612], ["O", 0.0998, 0.8896, 0.3646], ["O", 0.9631, 0.9308, 0.9029], ["Al", 0.53, 0.0216, 0.5599], ["O", 0.7723, 0.3145, 0.6805], ["O", 0.1043, 0.0989, 0.9911], ["O", 0.2435, 0.5146, 0.1034], ["O", 0.9237, 0.1457, 0.8313], ["O", 0.7595, 0.3506, 0.2927], ["Al", 0.8946, 0.5903, 0.9196], ["Nd", 0.2003, 0.7203, 0.2865], ["Al", 0.5638, 0.3154, 0.9229], ["Nd", 0.7314, 0.1149, 0.7536], ["O", 0.0559, 0.3614, 0.7799], ["O", 0.1099, 0.3578, 0.5419], ["Al", 0.9548, 0.0709, 0.9639], ["Nd", 0.8232, 0.7999, 0.1356], ["O", 0.327, 0.5826, 0.8922], ["Al", 0.5929, 0.8879, 0.9487], ["O", 0.2587, 0.3233, 0.3492], ["Al", 0.1303, 0.2081, 0.0944], ["O", 0.8858, 0.7666, 0.3329], ["O", 0.8416, 0.504, 0.8081], ["O", 0.229, 0.205, 0.7189], ["Al", 0.2712, 0.5884, 0.7304], ["Nd", 0.5278, 0.5784, 0.4763], ["O", 0.1893, 0.7308, 0.7798], ["Al", 0.1496, 0.9045, 0.5053], ["O", 0.5344, 0.0715, 0.7027], ["O", 0.8329, 0.5293, 0.4755], ["O", 0.9288, 0.6762, 0.6839], ["O", 0.0458, 0.7263, 0.1463], ["O", 0.557, 0.3781, 0.5732], ["O", 0.765, 0.7561, 0.532], ["Nd", 0.6343, 0.1346, 0.1108], ["O", 0.6544, 0.651, 0.3355], ["O", 0.4763, 0.1965, 0.2436], ["O", 0.1378, 0.583, 0.6378], ["Nd", 0.5506, 0.6336, 0.8376], ["Nd", 0.0232, 0.5196, 0.1551], ["Al", 0.6611, 0.4173, 0.6817], ["O", 0.2949, 0.7554, 0.0914], ["O", 0.3669, 0.9267, 0.3152], ["O", 0.8515, 0.5648, 0.2611], ["Nd", 0.423, 0.2542, 0.6815], ["O", 0.8652, 0.149, 0.0625], ["O", 0.1403, 0.543, 0.3401], ["Nd", 0.3832, 0.3787, 0.1948]]}, "structure_after_r2scan": {"lattice_angstrom": [[11.328, 0.105, -0.069], [0.105, 11.696, 0.311], [-0.069, 0.311, 11.101]], "sites_fractional": [["O", 0.6052, 0.3359, 0.0915], ["Nd", 0.2864, 0.126, 0.3774], ["O", 0.51, 0.9875, 0.0295], ["O", 0.01, 0.8124, 0.5435], ["O", 0.6945, 0.2226, 0.9048], ["O", 0.9158, 0.9396, 0.1358], ["Al", 0.0567, 0.7084, 0.6599], ["Al", 0.1525, 0.4038, 0.4015], ["Nd", 0.5926, 0.2725, 0.4069], ["Al", 0.3811, 0.854, 0.4432], ["Al", 0.8459, 0.8578, 0.8343], ["Al", 0.8732, 0.8859, 0.5462], ["Al", 0.8645, 0.4727, 0.3486], ["O", 0.6602, 0.0508, 0.5242], ["O", 0.2578, 0.2451, 0.0652], ["O", 0.8685, 0.9763, 0.4099], ["Al", 0.1761, 0.307, 0.6929], ["O", 0.9201, 0.7303, 0.9156], ["O", 0.4013, 0.6317, 0.6577], ["Nd", 0.5044, 0.8292, 0.2012], ["O", 0.2505, 0.9449, 0.8616], ["O", 0.499, 0.8125, 0.8484], ["Nd", 0.1233, 0.796, 0.9603], ["Al", 0.3396, 0.6134, 0.0286], ["O", 0.1016, 0.145, 0.266], ["O", 0.7314, 0.9483, 0.8972], ["O", 0.7365, 0.7522, 0.7826], ["O", 0.0065, 0.5098, 0.9472], ["O", 0.9981, 0.3917, 0.3487], ["Nd", 0.9119, 0.2201, 0.2697], ["Nd", 0.8875, 0.3058, 0.9237], ["Al", 0.9474, 0.9044, 0.2866], ["O", 0.6676, 0.5758, 0.6375], ["Nd", 0.3409, 0.8235, 0.723], ["O", 0.1499, 0.0287, 0.5497], ["O", 0.2482, 0.8082, 0.5073], ["O", 0.4475, 0.2544, 0.921], ["O", 0.5103, 0.4455, 0.3214], ["Al", 0.7719, 0.6809, 0.6561], ["O", 0.6441, 0.9461, 0.2703], ["Nd", 0.0883, 0.0325, 0.7571], ["O", 0.4358, 0.1659, 0.5236], ["Nd", 0.3352, 0.0918, 0.9545], ["Nd", 0.951, 0.4493, 0.632], ["O", 0.7557, 0.5775, 0.9889], ["Nd", 0.6549, 0.5113, 0.1725], ["O", 0.5801, 0.4223, 0.8147], ["Al", 0.7141, 0.0171, 0.382], ["O", 0.728, 0.1514, 0.3091], ["O", 0.6337, 0.7778, 0.0507], ["Al", 0.7875, 0.6911, 0.3973], ["O", 0.4505, 0.9146, 0.5652], ["O", 0.2839, 0.4095, 0.7384], ["Nd", 0.1823, 0.4043, 0.9322], ["O", 0.8703, 0.9411, 0.6884], ["O", 0.4843, 0.5596, 0.0429], ["O", 0.4207, 0.7282, 0.3721], ["O", 0.0311, 0.3157, 0.0891], ["O", 0.0944, 0.8936, 0.3316], ["O", 0.9745, 0.9287, 0.9059], ["Al", 0.5172, 0.0454, 0.5865], ["O", 0.7869, 0.3116, 0.6514], ["O", 0.1024, 0.0821, 0.0166], ["O", 0.2514, 0.5028, 0.0932], ["O", 0.9233, 0.1323, 0.8508], ["O", 0.7591, 0.3739, 0.3208], ["Al", 0.8792, 0.5854, 0.8838], ["Nd", 0.2093, 0.7286, 0.2881], ["Al", 0.583, 0.3209, 0.9367], ["Nd", 0.746, 0.1117, 0.742], ["O", 0.0534, 0.3346, 0.7823], ["O", 0.1289, 0.3476, 0.5491], ["Al", 0.9459, 0.0433, 0.0075], ["Nd", 0.8339, 0.7462, 0.1058], ["O", 0.2812, 0.6113, 0.8751], ["Al", 0.5928, 0.8901, 0.94], ["O", 0.2597, 0.323, 0.3325], ["Al", 0.1238, 0.1909, 0.1164], ["O", 0.8772, 0.7741, 0.3074], ["O", 0.8179, 0.4712, 0.7947], ["O", 0.2455, 0.1828, 0.7555], ["Al", 0.2804, 0.5625, 0.72], ["Nd", 0.5179, 0.573, 0.4783], ["O", 0.1295, 0.8002, 0.7502], ["Al", 0.1262, 0.9, 0.4859], ["O", 0.5366, 0.0887, 0.7342], ["O", 0.8549, 0.563, 0.4666], ["O", 0.9206, 0.6421, 0.6973], ["O", 0.0621, 0.7066, 0.1393], ["O", 0.565, 0.384, 0.5803], ["O", 0.7692, 0.7762, 0.527], ["Nd", 0.6412, 0.1219, 0.1204], ["O", 0.6538, 0.6559, 0.3294], ["O", 0.4724, 0.1894, 0.2578], ["O", 0.1397, 0.5825, 0.6524], ["Nd", 0.5878, 0.6295, 0.866], ["Nd", 0.0517, 0.5131, 0.1623], ["Al", 0.6835, 0.4243, 0.691], ["O", 0.3134, 0.7427, 0.0995], ["O", 0.3593, 0.9461, 0.3163], ["O", 0.8579, 0.56, 0.2151], ["Nd", 0.4444, 0.2729, 0.7079], ["O", 0.8573, 0.1543, 0.085], ["O", 0.1652, 0.5474, 0.3477], ["Nd", 0.3949, 0.3591, 0.1756]]}, "run_times": ["r²SCAN and HSE06 on the channel's crystal in our DFT code (4 atoms): 11 s on 16 vCPUs (Intel Xeon).", "melt, quench and vibrations of the glass with PET-MAD, 6 runs (105 atoms): 1,451 to 5,442 s each on 4 vCPUs (AMD EPYC, Intel Xeon).", "r²SCAN relaxation of the glass in our DFT code, 6 runs (105 atoms): 212 to 627 s each on 16 vCPUs (AMD EPYC, Intel Xeon).", "levels of the glass in our DFT code, once with HSE06 and twice with dielectric-dependent PBE0, 6 runs (105 atoms): 181 to 451 s each on 16 vCPUs (AMD EPYC).", "melt and quench of the insulator on the channel with PET-MAD, 10 runs (287 atoms): 630 to 2,578 s each on 16 vCPUs (AMD EPYC, Intel Xeon).", "r²SCAN relaxation of the stack in our DFT code, 10 runs (377 atoms): 400 to 928 s each on 16 vCPUs (AMD EPYC, Intel Xeon)."]}